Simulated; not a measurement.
{"formula": "Y5Au2Sn", "space_group": "I4/mcm", "property": "orbital make-up of the electronic states", "method": {"name": "r²SCAN, with Löwdin's projections of the states", "program": "our DFT code", "known_error": "In our tests on 61 crystals, our DFT code and VASP agreed within 0.05 eV on a centre and 1 point on a share nine times in ten, but another choice of orbitals often changes a share by 10 to 60% of itself, and typically moves a centre by 0.1 eV, or by 0.3 for an early metal's d and 0.7 for a metal's p."}, "notes": ["Our DFT code projects the states on free atoms' orbitals, made orthogonal by Löwdin's method, and our own script averages over energy, so counts and shares are approximate.", "A shell's centre is the mean energy of the middle 80% of its filled states, over all its element's atoms, and its marks are the means around their 10% and 90% points. Its count includes its share of the bonds, so a formally empty shell has one too.", "Energies are from the Fermi level, and states are counted down to −12 eV, or −17 for Y 4d, Sn 5s and Sn 5p. A shell may have gaps between its marks, so its centre is a mean and needn't be a level. Weight in a distant band can pull a mark far out, and the centre too.", "Densities of states are of both spins, and are converged to about 5%, except beside narrow peaks and in dips. Those at the Fermi level are averaged over about 0.1 eV, so beside a steep edge they take in its tail.", "The rest of the states lies in shells that aren't named, such as most elements' outer s, or in no orbital, as between the atoms. Most metals' empty p shells aren't projected on, so their neighbours' counts and shares take in part of that weight.", "The d shell of Y is wide enough to take in part of the neighbours' states, so its weight in the filled states and at the Fermi level can be too high.", "These states are calculated without spin–orbit coupling, which would split Au 5d and Sn 5p."], "structure": {"cell": {"a": 8.023, "c": 13.263}, "sites": [["Y", "4c", 0, 0, 0], ["Y", "16l", 0.1579, 0.6579, 0.1426], ["Au", "8h", 0.3647, 0.8647, 0], ["Sn", "4a", 0, 0, 0.25]], "relaxed_in": "r²SCAN", "starting_structure": "a calculated one from the Alexandria database"}, "values": {"filled_shells": {"Y 4d": {"electrons_per_atom": 2.1, "centre_eV": -1.7, "lower_mark_eV": -5.4, "upper_mark_eV": -0.2}, "Au 5d": {"electrons_per_atom": 9.5, "centre_eV": -5.16, "lower_mark_eV": -5.6, "upper_mark_eV": -4.6}, "Sn 5s": {"electrons_per_atom": 1.4, "centre_eV": -7.45, "lower_mark_eV": -7.8, "upper_mark_eV": -5.4}, "Sn 5p": {"electrons_per_atom": 3.3, "centre_eV": -2.05, "lower_mark_eV": -3.3, "upper_mark_eV": -0.7}}, "states_at_the_fermi_level_per_eV_per_atom": 0.99, "mean_states_per_eV_per_atom_in_ranges_from_the_fermi_level": {"−1.5 to 0 eV": 0.72, "−0.3 to 0 eV": 1.12, "0 to 0.3 eV": 0.86, "0 to 1.5 eV": 1.0}, "shares_at_the_fermi_level_percent": {"Y 4d": 72, "Sn 5p": 4, "Au 5d": 2, "the rest": 21}, "states_at_the_fermi_level_per_eV_per_atom_of_its_element": {"Y 4d": 1.15, "Au 5d": 0.087, "Sn 5s": 0.036, "Sn 5p": 0.31}}, "ground_state": {"method": "r²SCAN", "program": "our DFT code", "energy_above_hull_meV_per_atom": 27, "magnetic_order": "none"}, "notes_on_the_results": {"notes": ["Within 1.5 eV of the Fermi level the density of states, per eV and atom and averaged over about 0.1 eV, is highest (1.59) at +1.00 eV. Within 1.5 eV of the Fermi level it is lowest (0.26) at the lower end of that range."]}, "run_times": {"this_property": ["Our DFT code, r²SCAN single point with density of states (16 atoms, 6×6×6 k-mesh, 10×10×10 k-mesh for the density of states): 31 s on 16 vCPUs (AMD EPYC)."]}}